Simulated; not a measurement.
{"formula": "Na2CoGeO4", "space_group": "Pmn2_1", "property": "electric field gradients and quadrupole couplings", "method": {"name": "r²SCAN+U (U = 2.3 eV on Co)", "program": "dft", "known_error": "In our tests on 74 crystals, none a known magnet or with a U, 83 quadrupole couplings lay typically 10% from the measured ones, but small ones can be far off, and in four salts with nearly degenerate d orbitals Fe's Mössbauer splittings were mostly 1.6 to 3 times too large."}, "notes": ["The gradients are for atoms at rest. Vzz is the tensor's principal value of largest size. A coupling is the size of eQVzz/h, for the isotope's tabulated quadrupole moment Q (Stone, IAEA, INDC(NDS)-0833, 2021). A site's number counts its element's sites in the structure's order.", "The gradients are those of the magnetic state, whose order, uneven filling of the orbitals or slight distortion can give a site a gradient or an asymmetry that the structure's symmetry forbids. Where it makes a site's atoms differ, the largest is given. An NQR line leaves out the hyperfine field of that order, which would split it.", "The remaining notes are on the crystal's structure and ground state.", "A real form can lie above another if it is made at high pressure or temperature. DFT can also misrank two forms, as r²SCAN puts rutile above anatase, and hcp Co above bcc.", "In our tests on oxides, the gap in r²SCAN with a U missed measured ones by 0.5 eV on average, and was about as often too wide as too narrow.", "r²SCAN+U can choose the wrong magnetic order, or give one to a crystal that really has none."], "caution": "Some of these results are doubtful; see the notes after them.", "structure": {"cell": {"a": 6.395, "b": 6.217, "c": 5.347}, "sites": [["Na", "4b", 0.2466, 0.1638, 0], ["Co", "2a", 0, 0.353, 0.491], ["Ge", "2a", 0, 0.655, 0.9861], ["O", "2a", 0, 0.3991, 0.1241], ["O", "2a", 0, 0.6313, 0.6589], ["O", "4b", 0.2285, 0.8018, 0.0692]], "relaxed_in": "r²SCAN+U (U = 2.3 eV on Co)", "starting_structure": "a calculated one from the Materials Project"}, "values": {"sites": {"Na": {"Vzz_1e21_V_per_m2": -1.38, "asymmetry": 0.33, "Vzz_axis": "at 46° to its shortest bond (to O)", "isotope": "23Na", "quadrupole_coupling_size_MHz": 3.47, "highest_NQR_line_MHz": 1.77}, "Co": {"Vzz_1e21_V_per_m2": 2.9, "asymmetry": 0.97, "isotope": "59Co", "quadrupole_coupling_size_MHz": 29.4, "highest_NQR_line_MHz": 5.67}, "Ge": {"Vzz_1e21_V_per_m2": -1.69, "asymmetry": 0.75, "isotope": "73Ge", "quadrupole_coupling_size_MHz": 8.03, "highest_NQR_line_MHz": 1.27}, "O1": {"Vzz_1e21_V_per_m2": 9.42, "asymmetry": 0.62, "isotope": "17O", "quadrupole_coupling_size_MHz": 5.83, "highest_NQR_line_MHz": 1.64}, "O2": {"Vzz_1e21_V_per_m2": 8.93, "asymmetry": 0.68, "isotope": "17O", "quadrupole_coupling_size_MHz": 5.53, "highest_NQR_line_MHz": 1.54}, "O3": {"Vzz_1e21_V_per_m2": 8.96, "asymmetry": 0.45, "isotope": "17O", "quadrupole_coupling_size_MHz": 5.55, "highest_NQR_line_MHz": 1.6}}}, "ground_state": {"method": "r²SCAN+U", "program": "dft", "energy_above_hull_meV_per_atom": 28, "magnetic_order": "antiferromagnetic"}, "notes_on_the_results": {"notes": ["Where the asymmetry is near 1, Vzz's sign and axis say little.", "The remaining notes are on the crystal's structure and ground state.", "The crystal lies 28 meV per atom above another structure of this formula, a measured one (COD 1530341) in space group Pc.", "The electrons with a U may settle in several states, and this is the lowest that a search found in this cell."]}, "run_times": {"this_property": ["r²SCAN+U single point with electric field gradients (32 atoms, 90 k-points, spin-polarised): 54 s on 16 vCPUs (AMD EPYC)."]}}